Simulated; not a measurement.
{"formula": "YAlTiO5", "space_group": "Pbam", "property": "electronic permittivity and Born charges", "method": {"name": "HSE06 perturbation theory, with the ions held, on the structure from r²SCAN", "program": "dft", "known_error": "In our tests of HSE06 on 19 crystals without moments, the electronic permittivity was typically 2% from the measured one, and at worst 35% too low."}, "notes": ["The indices and the reflectance, at normal incidence, hold well below the gap and above the vibrations, and the polarisability is by Clausius and Mossotti's relation. A single permittivity is a mean over directions, and the single index and the reflectance follow from the mean electronic permittivity. The principal indices are listed lowest first, and the birefringence is their spread.", "Tensors have x along a and y in the plane of a and b, and a Born tensor is that of the atom at its site's listed position, with a row for each direction of the field. An element's sites are numbered in the structure's order.", "The structure's stability wasn't tested in HSE06.", "The remaining notes are on the crystal's structure and ground state.", "In a wide-gap oxide of Ti, V, Nb, Ta, Mo or W, the gap in r²SCAN is typically 0 to 15% below the measured edge of absorption, by our tests."], "structure": {"cell": {"a": 7.351, "b": 8.407, "c": 5.659}, "sites": [["Y", "4g", 0.1411, 0.3296, 0], ["Al", "4e", 0, 0, 0.243], ["Ti", "4h", 0.1236, 0.6464, 0.5], ["O", "4f", 0, 0.5, 0.2775], ["O", "4g", 0.1599, 0.0583, 0], ["O", "4h", 0.1496, 0.0723, 0.5], ["O", "8i", 0.1084, 0.7945, 0.2511]], "relaxed_in": "r²SCAN", "starting_structure": "a guess, made by putting other elements into another crystal's structure, and relaxing or resizing it with learned potentials"}, "values": {"electronic_permittivity": 3.96, "refractive_index": 1.99, "principal_refractive_indices": [1.957, 1.997, 2.016], "birefringence": 0.059, "reflectance_below_the_gap": 0.11, "electronic_polarisability_Å3_per_formula_unit": 10.4, "electronic_permittivity_tensor": [[3.83, 0, 0], [0, 4.06, 0], [0, 0, 3.99]], "born_charges_e": [{"site": "Y", "mean": 3.91, "tensor": [[3.89, -0.01, 0], [-0.6, 3.87, 0], [0, 0, 3.96]]}, {"site": "Al", "mean": 3.31, "tensor": [[3.29, 0.18, 0], [-0.19, 3.58, 0], [0, 0, 3.05]]}, {"site": "Ti", "mean": 4.32, "tensor": [[3.67, 0.04, 0], [0.09, 4.61, 0], [0, 0, 4.68]]}, {"site": "O1", "mean": -2.35, "tensor": [[-1.75, -0.52, 0], [-0.49, -2.6, 0], [0, 0, -2.7]]}, {"site": "O2", "mean": -2.25, "tensor": [[-1.95, 0.11, 0], [0.31, -2.71, 0], [0, 0, -2.09]]}, {"site": "O3", "mean": -2.16, "tensor": [[-3.36, -0.86, 0], [-0.71, -1.62, 0], [0, 0, -1.5]]}, {"site": "O4", "mean": -2.39, "tensor": [[-1.89, 0.02, 0.01], [0.1, -2.57, 0.93], [0.01, 0.92, -2.7]]}]}, "ground_state": {"method": "r²SCAN", "program": "dft", "energy_above_hull_meV_per_atom": 0, "magnetic_order": "none"}, "run_times": {"this_property": ["HSE06 single point (32 atoms, 8 k-points): 17 s on 16 vCPUs (AMD EPYC).", "HSE06 DFPT permittivity and Born charges with their ground state (32 atoms, 8 k-points, further k-points of its own for the field's response): 80 s on 16 vCPUs (AMD EPYC).", "Together these used 26 vCPU-minutes."]}}